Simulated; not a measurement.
{"formula": "NiPdSi", "space_group": "P-62m", "property": "surface energy and work function", "of": {"face": "(1 1 -2 1)", "terminations": ["NiSi, with Pd at 0.45 Å beneath it as cut", "2 Si, with 2 Pd at 0.23 Å beneath it as cut"]}, "method": {"name": "r²SCAN on a slab", "program": "dft", "known_error": "In our r²SCAN tests, work functions were 0.2 eV too low on average and up to 0.7 (37 faces of 16 crystals), and five elements' mean surface energies within 21% of measurement; compounds' are untested."}, "notes": ["The slab has no spin, so any moment that Ni would take up at the face is left out.", "The surface stress is rough: in our test on one face of a metal, it went from 0.8 to 1.9 N/m with the mesh and the thickness.", "The cut breaks 18.5 Ni–Pd (2.74 to 2.76 Å), 14.4 Pd–Si (2.43 to 2.55 Å), 10.3 Ni–Si (2.31 to 2.33 Å) and 4.1 Ni–Ni (2.65 Å) bonds per nm², for the two new faces together.", "The slab's two sides differ, so its energy and stress are their means, and any pair of numbers is in the order of the terminations.", "The slab is bare and stoichiometric. A learned potential (PET-OMat) chose its cut and starting positions, from which r²SCAN relaxed it, with its middle held. A reconstruction may have been missed, and no other thickness was tried.", "The remaining notes are on the crystal's structure and ground state.", "A real form can lie above another if it is made at high pressure or temperature. DFT can also misrank two forms, as r²SCAN puts rutile above anatase, and hcp Co above bcc."], "caution": "The crystal's structure or ground state is in some doubt; see the notes after the results.", "structure": {"cell": {"a": 6.07, "c": 3.507}, "sites": [["Ni", "3f", 0.2523, 0, 0], ["Pd", "3g", 0.5989, 0, 0.5], ["Si", "1b", 0, 0, 0.5], ["Si", "2c", "1/3", "2/3", 0]], "relaxed_in": "r²SCAN", "starting_structure": "a calculated one from the Materials Project", "slab": {"atoms": 45, "thickness_A": 11.5, "surface_cell": {"a": 7.01, "b": 7.01, "gamma": 97.2}}}, "values": {"mean_surface_energy_J_per_m2": 1.72, "work_function_eV": [4.87, 5.05], "mean_tensile_surface_stress_averaged_over_directions_N_per_m": 2.5, "outer_atoms_move_out_from_slab_middle_A": [{"Si": -0.08, "Ni": -0.14}, {"Si": -0.1}]}, "ground_state": {"method": "r²SCAN", "program": "dft", "energy_above_hull_meV_per_atom": 41, "magnetic_order": "none"}, "notes_on_the_results": {"notes": ["The remaining notes are on the crystal's structure and ground state.", "The crystal lies 41 meV per atom above another structure of this formula, one built by analogy with a form of NiPdGe, in space group P4/nmm."]}, "run_times": {"this_property": ["The learned potential PET-OMat, first guess at the structure, which DFT may not use (9 atoms): 9 s on 4 vCPUs (AMD EPYC).", "The learned potential PET-OMat, screening and relaxations of candidate slabs, 3 runs (at most 112 atoms): from 24 s (1 face) to 4.9 min (11 faces) on 16 vCPUs (AMD EPYC), summing to 6.0 min.", "r²SCAN relaxation in a fixed cell (45 atoms, 36 k-points, cell with vacuum, 5 steps): 1.8 min on 16 vCPUs (AMD EPYC).", "r²SCAN single point (45 atoms, 64 k-points, cell with vacuum): 1.9 min on 16 vCPUs (AMD EPYC).", "r²SCAN single point, 2 runs (9 atoms): 73 s (1,856 k-points) and 4.5 min (1,872 k-points) on 4 vCPUs (Intel Xeon).", "r²SCAN relaxation in a fixed cell, 2 runs (27 atoms, cell with vacuum, 4 steps): 19 s (36 k-points) and 37 s (66 k-points) on 16 vCPUs (AMD EPYC).", "r²SCAN single point, 2 runs (27 atoms, cell with vacuum): 18 s (81 k-points) and 47 s (144 k-points) on 16 vCPUs (AMD EPYC).", "r²SCAN single point (9 atoms, 1,539 k-points): 32 s on 4 vCPUs (AMD EPYC).", "Together these used 3.5 vCPU-hours.", "These runs were for 3 cuts of its faces together."]}}